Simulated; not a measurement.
{"subject": "2H-MoSe₂ with F on 6.25% of the Se sites (2.0×10²¹ cm⁻³)", "series": ["Dopants on 6.25% of the Se sites of 2H-MoSe₂ (2.0×10²¹ cm⁻³)", "F on Se in 2H-MoSe₂"], "host": {"name": "2H-MoSe₂", "space_group": "P6_3/mmc", "conventional_vectors_ang": {"a": [3.305, 0.0, 0.0], "b": [-1.653, 2.863, 0.0], "c": [0.0, 0.0, 13.093]}, "about": "Its lattice was relaxed beforehand in our DFT code, with r²SCAN+rVV10. It's the bulk layered crystal, and not a monolayer. Where the cell has several layers, only one holds a dopant.", "conduction_edge_at": "0.54 of the way from Γ to K", "valence_edge_at": "Γ"}, "cell": {"about": "One neutral dopant in a periodic cell with the undoped lattice, so the dopants form an ordered array, all of them substitutional, with no pairs, clusters or compensating defects. It doesn't show whether so much can be dissolved, or how much of it would be active in a real sample. In particular, one neutral dopant can't form a negative DX centre by taking another's electron.", "formula": "Mo8Se15F", "nearest_dopants_apart_ang": 6.6, "vectors_ang": [[3.305, -5.725, 0.0], [-6.611, 0.0, 0.0], [0.0, 0.0, -13.093]]}, "structure": {"method": "r²SCAN+rVV10 in VASP 6.6.1 (our patched build), on a k-mesh of 4×4×4, shifted off Γ, with our own optimiser. PBEsol first relaxed 6 starts with no symmetry in a cell of 72 atoms: the dopant on its site, with its neighbours moved out or in, with a bond broken in either of two ways, and shaken. r²SCAN+rVV10 then relaxed the lowest few there, each with the symmetry that it nearly had, and the best once more with no symmetry and a bond stretched. The lowest, and up to three others that might be lower at this concentration, were then relaxed in this cell. A form with less symmetry is taken only if it's lower by about 0.03 eV. In r²SCAN+rVV10, a dopant whose valence differs from the replaced atom's began with a moment, and unless one is given lost it, or was lower without it. A hybrid's own relaxation, which wasn't run, might trap a carrier that this leaves free.", "site": "Se site, beside 3 Mo", "point_group": "m", "keeps_the_site's_symmetry": false, "dopant's_move_ang": 0.44, "bonds_ang": ["Mo 2.166", "Mo 2.166", "Mo 2.702"], "moment_bohr_magnetons": 1.0, "the_replaced_atom's_bonds_ang": ["Mo 2.530", "Mo 2.530", "Mo 2.530"], "atoms_near_the_dopant_ang": ["F 0.000 0.000 0.000", "Mo 1.606 -0.646 1.302", "Mo -1.606 -0.646 1.302", "Mo 0.000 2.304 1.412", "Se 0.000 0.360 2.977", "Se 1.670 -2.585 -0.334", "Se -1.670 -2.585 -0.334"], "other_forms": [{"energy_over_it_eV": 0.14, "site": "Se site, beside 3 Mo", "point_group": "3m", "keeps_the_site's_symmetry": true, "dopant's_move_ang": 0.4, "bonds_ang": ["Mo 2.279", "Mo 2.279", "Mo 2.279"], "moment_bohr_magnetons": 1.0}], "notes": ["Another site or form lies close, and the other methods might prefer it."]}, "lattice_strain": {"method": "r²SCAN+rVV10 in VASP 6.6.1 (our patched build): the doped cell's stress, less the undoped cell's and corrected for the plane waves' cutoff and the forces left on its atoms, over the host's stiffness. This is the strain that would free the cell, to first order, averaged over the dopant's orientations. It includes the free carriers' own effect. The bands below are at the undoped lattice, and the gap's further change is the undoped host's under this strain, in r²SCAN+rVV10.", "known_error": "Against measured lattices, for 17 dopants in Si, Ge, diamond, GaAs, GaSb and two oxides, the median error in the strain over the dopants' density was 0.25 Å³, or 9%, with every sign right, which passed our check. In those oxides, Nb's in SrTiO₃ was 1% too large, and Sn's in In₂O₃ 37% too small. It has no layered host.", "mean_linear_strain_percent": -0.361, "by_axis_percent": {"across c": -0.436, "along c": -0.212}, "linear_strain_over_the_dopants'_density_ang3": -1.79, "gap's_further_change_eV": -0.003}, "bands": {"method": "Each method is a self-consistent run in VASP 6.6.1 (our patched build) on the structure above, with a Gaussian smearing of 0.08 eV and no spin–orbit coupling. Our own script unfolds its orbitals by projecting them on the host's Bloch states. A doped cell's band edge is where most of the weight of the host's edge state has gone, so the dopant's own states may lie in the gap beyond it. Where the dopant splits degenerate states, an edge or valley is the mean of those that fold onto one k-point of the cell. Changes are from the same cell with no dopant, and an edge's own shift is against the mean potential at the cores of the host's atoms beyond the dopant's neighbours. A share on an atom is that of the weight within all the atoms' spheres. Carriers count as free where over half of their orbital (or 35%, if that gives a whole number of them) lies on the host's few states nearest the edge, or nearly all on its nearest dozen, and the edge itself holds some. Two filled orbitals that share one such state evenly count as one. The plane waves reach 430 eV, with the PAW files F, Mo_sv and Se_GW. Levels are from the doped cell's valence edge, and their ranges are over the k-points that were run. The dopant's own are the states with over a quarter of their weight on it, within the energies that were looked at.", "known_error": "Which of a dopant's carriers are bound, and its own levels, weren't checked against measurements, and one dopant in a cell can't be a mixture of charge states. Mo on 6.25% of In₂O₃'s In sites has no free electrons here in HSE06, though measured Mo-doped films have 2 to 5×10²⁰ cm⁻³. In our tests on F in ZnO and Al in Si, a cutoff of 620 eV with finer grids moved the meta-GGAs' change of gap, Fermi level and mass by at most 1%. For Al in 54 atoms of Si, a finer k-mesh moved HSE06's by 3%, 1% and under 1%. The array's shape matters. For 147 dopants in two shapes of cell, scaled to one concentration, r²SCAN's change of gap differed by a median of 0.012 eV (28% of it), and for one in ten by over 0.04 eV, or more than its own size. ", "HSE06, a screened hybrid": {"k_mesh": "3×3×3, through Γ", "spin": "It was started with a moment, and the array's moments are all parallel. An edge's level is the two spins' mean.", "outcome": "It gives no free carriers.", "moment_bohr_magnetons": {"cell": 1.0, "in_the_dopant's_sphere": 0.04, "in_its_neighbours'": 1.03}, "undoped_gap_eV": 1.387, "conduction_edge": {"note": "It isn't well defined, since the dopant spreads its weight over levels that lie well apart.", "split_in_the_majority_spin_between": [{"shift_eV": -0.078, "weight_percent": 28}, {"shift_eV": 0.0, "weight_percent": 19}, {"shift_eV": 0.111, "weight_percent": 18}, {"shift_eV": 0.226, "weight_percent": 22}]}, "valence_edge": {"shift_eV": -0.05, "weight_kept_percent": 94, "on_the_dopant_percent": 0.5, "minority_spin_over_majority_eV": 0.051}, "gap_between_the_cell's_filled_and_empty_bands_at_the_k_points_run_eV": 1.082, "next_valleys": [{"band": "conduction", "at": "0.25 of the way from K to H", "from_the_edge_when_undoped_eV": 0.172, "change_eV": null}, {"band": "valence", "at": "K", "from_the_edge_when_undoped_eV": 0.274, "change_eV": 0.002}]}, "r²SCAN, a meta-GGA": {"k_mesh": "6×6×6, shifted off Γ", "spin": "It was started with a moment, and the array's moments are all parallel. An edge's level is the two spins' mean.", "outcome": "It gives no free carriers.", "moment_bohr_magnetons": {"cell": 1.0, "in_the_dopant's_sphere": 0.04, "in_its_neighbours'": 0.98}, "undoped_gap_eV": 0.998, "gap_change_eV": 0.03, "conduction_edge": {"shift_eV": -0.003, "weight_kept_percent": 64, "on_the_dopant_percent": 2.3, "split_in_the_majority_spin_between": [{"shift_eV": -0.9, "weight_percent": 7}, {"shift_eV": -0.097, "weight_percent": 35}, {"shift_eV": -0.001, "weight_percent": 11}, {"shift_eV": 0.106, "weight_percent": 17}, {"shift_eV": 0.219, "weight_percent": 21}], "minority_spin_over_majority_eV": 0.044}, "valence_edge": {"shift_eV": -0.033, "weight_kept_percent": 95, "on_the_dopant_percent": 0.6, "minority_spin_over_majority_eV": 0.048}, "gap_between_the_cell's_filled_and_empty_bands_at_the_k_points_run_eV": 0.478, "next_valleys": [{"band": "conduction", "at": "0.25 of the way from K to H", "from_the_edge_when_undoped_eV": 0.179, "change_eV": 0.005}, {"band": "valence", "at": "K", "from_the_edge_when_undoped_eV": 0.322, "change_eV": -0.002}], "impurity_bands_in_the_gap": [{"spin": "majority", "mean_eV": 0.24, "range_eV": [0.1, 0.42], "filled_percent": 100, "on_the_dopant_percent": 6, "on_its_neighbours_percent": 75, "can_hold_electrons": 1}], "energies_looked_at_eV": [-1.1, 2.2], "notes": ["The cell's own gap is narrower than that between these edges, since other states lie between them."]}, "TASK, a meta-GGA made for band gaps": {"k_mesh": "6×6×6, shifted off Γ", "spin": "It was started with a moment, and the array's moments are all parallel. An edge's level is the two spins' mean.", "outcome": "It gives no free carriers.", "moment_bohr_magnetons": {"cell": 1.0, "in_the_dopant's_sphere": 0.04, "in_its_neighbours'": 1.11}, "undoped_gap_eV": 1.223, "gap_change_eV": 0.075, "conduction_edge": {"shift_eV": 0.039, "weight_kept_percent": 69, "on_the_dopant_percent": 1.7, "split_in_the_majority_spin_between": [{"shift_eV": -0.204, "weight_percent": 13}, {"shift_eV": -0.044, "weight_percent": 23}, {"shift_eV": 0.05, "weight_percent": 22}, {"shift_eV": 0.157, "weight_percent": 25}], "minority_spin_over_majority_eV": -0.036}, "valence_edge": {"shift_eV": -0.036, "weight_kept_percent": 94, "on_the_dopant_percent": 0.6, "minority_spin_over_majority_eV": 0.068}, "gap_between_the_cell's_filled_and_empty_bands_at_the_k_points_run_eV": 0.535, "next_valleys": [{"band": "conduction", "at": "0.25 of the way from K to H", "from_the_edge_when_undoped_eV": 0.033, "change_eV": -0.115}, {"band": "valence", "at": "K", "from_the_edge_when_undoped_eV": 0.329, "change_eV": 0.005}], "impurity_bands_in_the_gap": [{"spin": "majority", "mean_eV": 0.3, "range_eV": [0.18, 0.48], "filled_percent": 100, "on_the_dopant_percent": 6, "on_its_neighbours_percent": 76, "can_hold_electrons": 1}, {"spin": "majority", "mean_eV": 1.24, "range_eV": [1.01, 1.48], "filled_percent": 0, "on_the_dopant_percent": 3, "on_its_neighbours_percent": 80, "can_hold_electrons": 1}], "energies_looked_at_eV": [-1.2, 2.4], "notes": ["The cell's own gap is narrower than that between these edges, since other states lie between them."]}, "LAK, a meta-GGA made for gaps and bonding": {"k_mesh": "6×6×6, shifted off Γ", "spin": "It was started with a moment, and the array's moments are all parallel. An edge's level is the two spins' mean.", "outcome": "It gives no free carriers.", "moment_bohr_magnetons": {"cell": 1.0, "in_the_dopant's_sphere": 0.04, "in_its_neighbours'": 1.07}, "undoped_gap_eV": 1.063, "gap_change_eV": 0.045, "conduction_edge": {"shift_eV": 0.006, "weight_kept_percent": 60, "on_the_dopant_percent": 2.0, "split_in_the_majority_spin_between": [{"shift_eV": -1.041, "weight_percent": 7}, {"shift_eV": -0.117, "weight_percent": 34}, {"shift_eV": -0.019, "weight_percent": 9}, {"shift_eV": 0.092, "weight_percent": 18}, {"shift_eV": 0.224, "weight_percent": 23}], "minority_spin_over_majority_eV": 0.019}, "valence_edge": {"shift_eV": -0.039, "weight_kept_percent": 94, "on_the_dopant_percent": 0.6, "minority_spin_over_majority_eV": 0.052}, "gap_between_the_cell's_filled_and_empty_bands_at_the_k_points_run_eV": 0.597, "next_valleys": [{"band": "conduction", "at": "0.25 of the way from K to H", "from_the_edge_when_undoped_eV": 0.172, "change_eV": -0.029}, {"band": "valence", "at": "K", "from_the_edge_when_undoped_eV": 0.313, "change_eV": -0.002}], "impurity_bands_in_the_gap": [{"spin": "majority", "mean_eV": 0.17, "range_eV": [0.02, 0.37], "filled_percent": 100, "on_the_dopant_percent": 6, "on_its_neighbours_percent": 74, "can_hold_electrons": 1}], "energies_looked_at_eV": [-1.2, 2.3], "notes": ["The cell's own gap is narrower than that between these edges, since other states lie between them."]}, "agreement": "The methods agree on the number of free carriers. At the undoped lattice the gap widens in r²SCAN, TASK and LAK."}, "run_times": ["PBEsol relaxation of a doped cell in VASP, 6 runs (72 atoms): 378 to 768 s each on 16 vCPUs (AMD EPYC, Intel Xeon).", "r²SCAN+rVV10 relaxation of a doped cell in VASP, 4 runs (24 to 72 atoms): 917 to 4,854 s each on 32 vCPUs (AMD EPYC, Intel Xeon).", "r²SCAN+rVV10 relaxation of a doped cell in VASP (24 atoms): 1,032 s on 16 vCPUs (AMD EPYC).", "r²SCAN+rVV10 stress of the doped cell in VASP (24 atoms): 2,257 s on 32 vCPUs (AMD EPYC).", "r²SCAN+rVV10 stress of the undoped cell in VASP (24 atoms): 377 s on 32 vCPUs (AMD EPYC).", "r²SCAN bands of the doped cell in VASP (24 atoms): 847 s on 32 vCPUs (AMD EPYC).", "r²SCAN bands of the undoped cell in VASP (24 atoms): 336 s on 16 vCPUs (Intel Xeon).", "TASK bands of the doped cell in VASP (24 atoms): 1,112 s on 32 vCPUs (AMD EPYC).", "TASK bands of the undoped cell in VASP (24 atoms): 362 s on 16 vCPUs (Intel Xeon).", "LAK bands of the doped cell in VASP (24 atoms): 733 s on 32 vCPUs (AMD EPYC).", "LAK bands of the undoped cell in VASP (24 atoms): 403 s on 16 vCPUs (Intel Xeon).", "HSE06 bands of the doped cell in VASP (24 atoms): 7,905 s on 32 vCPUs (AMD EPYC).", "HSE06 bands of the undoped cell in VASP (24 atoms): 2,220 s on 32 vCPUs (Intel Xeon)."]}